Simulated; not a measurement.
{"formula": "Au2GeTe2", "space_group": "P2_1/c", "property": "orbital make-up of the electronic states", "method": {"name": "r²SCAN+rVV10, with Löwdin's projections of the states", "program": "our DFT code", "known_error": "In our tests on 61 crystals, our DFT code and VASP agreed within 0.05 eV on a centre and 1 point on a share nine times in ten, but another choice of orbitals often changes a share by 10 to 60% of itself, and typically moves a centre by 0.1 eV, or by 0.3 for an early metal's d and 0.7 for a metal's p."}, "notes": ["Our DFT code projects the states on free atoms' orbitals, made orthogonal by Löwdin's method, and our own script averages over energy, so counts and shares are approximate.", "A shell's centre is the mean energy of the middle 80% of its filled states, over all its element's atoms, and its marks are the means around their 10% and 90% points. Its count includes its share of the bonds, so a formally empty shell has one too.", "Energies are from the valence-band top, and states are counted down to −12 eV, or −17 for Ge 4s, Ge 4p, Te 5s and Te 5p. A shell may have gaps between its marks, so its centre is a mean and needn't be a level. Weight in a distant band can pull a mark far out, and the centre too.", "The shares of the highest filled and the lowest empty state are means over any states that are degenerate with them. Those within 0.3 eV can differ, since a flatter band nearby can outweigh that state.", "The rest of the states lies in shells that aren't named, such as most elements' outer s, or in no orbital, as between the atoms. Most metals' empty p shells aren't projected on, so their neighbours' counts and shares take in part of that weight.", "These states are calculated without spin–orbit coupling, which would split Au 5d and Te 5p.", "The remaining notes are on the crystal's structure and ground state.", "Without spin–orbit coupling, a narrow gap in r²SCAN+rVV10 of a compound of Sb, Te, Hg or Tl can be too wide as well as too narrow."], "caution": "The crystal's structure or ground state is in some doubt; see the notes after the results.", "structure": {"cell": {"a": 9.604, "b": 7.667, "c": 7.869, "beta": 98.36}, "sites": [["Au", "4e", -0.0275, 0.0919, 0.1615], ["Au", "4e", 0.2734, 0.0594, 0.4774], ["Ge", "4e", 0.2162, 0.7533, 0.06], ["Te", "4e", 0.1732, 0.178, 0.7506], ["Te", "4e", 0.4116, 0.7998, 0.3423]], "relaxed_in": "r²SCAN+rVV10", "starting_structure": "a calculated one from the Alexandria database"}, "values": {"filled_shells": {"Au 5d": {"electrons_per_atom": 9.6, "centre_eV": -4.45, "lower_mark_eV": -5.8, "upper_mark_eV": -2.7}, "Ge 4s": {"electrons_per_atom": 1.8, "centre_eV": -7.7, "lower_mark_eV": -11.5, "upper_mark_eV": -1.3}, "Ge 4p": {"electrons_per_atom": 2.4, "centre_eV": -3.67, "lower_mark_eV": null, "upper_mark_eV": -1.0}, "Te 5s": {"electrons_per_atom": 1.8, "centre_eV": -11.63, "lower_mark_eV": -12.6, "upper_mark_eV": -5.9}, "Te 5p": {"electrons_per_atom": 4.3, "centre_eV": -3.18, "lower_mark_eV": -6.3, "upper_mark_eV": -0.9}}, "shares_within_0.3_eV_of_the_valence_band_top_percent": {"Te 5p": 51, "Au 5d": 17, "Ge 4p": 13, "Ge 4s": 12, "Te 5s": 1, "the rest": 6}, "shares_within_0.3_eV_of_the_conduction_band_bottom_percent": {"Ge 4p": 39, "Te 5p": 27, "Au 5d": 12, "Te 5s": 4, "Ge 4s": 1, "the rest": 17}, "shares_of_the_highest_filled_state_percent": {"Te 5p": 46, "Au 5d": 18, "Ge 4p": 17, "Ge 4s": 10, "Te 5s": 1, "the rest": 8}, "shares_of_the_lowest_empty_state_percent": {"Ge 4p": 32, "Te 5p": 25, "Au 5d": 13, "Te 5s": 6, "Ge 4s": 3, "the rest": 21}}, "ground_state": {"method": "r²SCAN+rVV10", "program": "our DFT code", "energy_above_hull_meV_per_atom": 109, "magnetic_order": "none"}, "notes_on_the_results": {"notes": ["Part of Ge 4p lies far down, among the s bands, which pull its lower mark down to −8.7 eV, so that isn't given as a value.", "The remaining notes are on the crystal's structure and ground state.", "The crystal's relaxation moved far from the starting structure.", "The ground state's band edges weren't searched for again with spin–orbit coupling, so its gap with that may be too wide."]}, "run_times": {"this_property": ["Our DFT code, r²SCAN+rVV10 single point with density of states (20 atoms, 48 k-points, 336-point k-mesh for the density of states): 69 s on 16 vCPUs (AMD EPYC)."]}}